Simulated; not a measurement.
{"formula": "Ni8AlP2", "space_group": "Immm", "property": "orbital make-up of the electronic states", "method": {"name": "r²SCAN, with Löwdin's projections of the states", "program": "our DFT code", "known_error": "In our tests on 61 crystals, our DFT code and VASP agreed within 0.05 eV on a centre and 1 point on a share nine times in ten, but another choice of orbitals often changes a share by 10 to 60% of itself, and typically moves a centre by 0.1 eV, or by 0.3 for an early metal's d and 0.7 for a metal's p."}, "notes": ["Our DFT code projects the states on free atoms' orbitals, made orthogonal by Löwdin's method, and our own script averages over energy, so counts and shares are approximate.", "A shell's centre is the mean energy of the middle 80% of its filled states, over all its element's atoms, and its marks are the means around their 10% and 90% points. Its count includes its share of the bonds, so a formally empty shell has one too.", "Energies are from the Fermi level, and states are counted down to −12 eV, or −17 for Al 3p and P 3p. A shell may have gaps between its marks, so its centre is a mean and needn't be a level. Weight in a distant band can pull a mark far out, and the centre too.", "Densities of states are of both spins, and are converged to about 5%, except beside narrow peaks and in dips. Those at the Fermi level are averaged over about 0.1 eV, so beside a steep edge they take in its tail.", "The rest of the states lies in shells that aren't named, such as most elements' outer s, or in no orbital, as between the atoms. Most metals' empty p shells aren't projected on, so their neighbours' counts and shares take in part of that weight."], "values": {"filled_shells": {"Ni 3d": {"electrons_per_atom": 8.9, "centre_eV": -2.24, "lower_mark_eV": -4.3, "upper_mark_eV": -0.8}, "Al 3p": {"electrons_per_atom": 2.5, "centre_eV": -4.27, "lower_mark_eV": -7.5, "upper_mark_eV": -2.0}, "P 3p": {"electrons_per_atom": 3.8, "centre_eV": -5.98, "lower_mark_eV": -7.9, "upper_mark_eV": -2.3}}, "states_at_the_fermi_level_per_eV_per_atom": 0.53, "mean_states_per_eV_per_atom_in_ranges_from_the_fermi_level": {"−1.5 to 0 eV": 1.45, "−0.3 to 0 eV": 0.47, "0 to 0.3 eV": 0.6, "0 to 1.5 eV": 0.41}, "shares_at_the_fermi_level_percent": {"Ni 3d": 75, "P 3p": 10, "Al 3p": 4, "the rest": 10}, "states_at_the_fermi_level_per_eV_per_atom_of_its_element": {"Ni 3d": 0.54, "Al 3p": 0.25, "P 3p": 0.3}}, "structure": {"cell": {"a": 3.534, "b": 6.26, "c": 10.803}, "sites": [["Ni", "4g", 0, 0.3008, 0], ["Ni", "4i", 0, 0, 0.1486], ["Ni", "8l", 0, 0.22, 0.3331], ["Al", "2b", 0, 0.5, 0.5], ["P", "4j", 0.5, 0, 0.3214]], "relaxed_in": "r²SCAN", "starting_structure": "a calculated one from the Alexandria database"}, "ground_state": {"method": "r²SCAN", "program": "our DFT code", "energy_above_hull_meV_per_atom": 84, "magnetic_order": "none"}, "notes_on_the_results": {"notes": ["Within 1.5 eV of the Fermi level the density of states, per eV and atom and averaged over about 0.1 eV, is highest (2.72) at −1.25 eV. It stays above half of that from −2.43 to −0.98 eV, which reaches beyond those 1.5 eV. Within 1.5 eV of the Fermi level it is lowest (0.29) at +1.45 eV."]}, "run_times": {"this_property": ["Our DFT code, r²SCAN single point with density of states (11 atoms, 11×11×11 k-mesh, 20×20×20 k-mesh for the density of states): 40 s on 16 vCPUs (AMD EPYC)."]}}